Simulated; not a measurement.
{"formula": "Mg2TeSe", "space_group": "I-42d", "property": "thermal expansion", "method": {"name": "the quasi-harmonic approximation to first order (Grüneisen's relation), by finite displacements in r²SCAN+rVV10", "program": "The DFT code for the forces and stresses, with our own scripts for the phonons and their sums", "known_error": "In our test of r²SCAN on 31 insulators without moments, mostly simple and all bonded in three dimensions, the mean coefficient near 300 K was typically 9% from the measured one, and nine in ten were within 20%, while the seven whose axes were compared, all uniaxial, were typically 1 × 10⁻⁶/K off along an axis and 4 at worst, which a crystal that expands more may exceed."}, "notes": ["The phonons are frozen waves at 9 special wavevectors, in supercells of up to 32 atoms, with the crystal pulled and pushed by up to 0.8%.", "The modes and the stiffness are kept as at 0 K, so above 300 K a real crystal's coefficient usually rises further than these do.", "The full quasi-harmonic approximation, which lets the crystal soften as it swells and here, as a simplification, takes each frequency as a straight line in the strain, tends to overshoot in insulators.", "The listed modes are at the volume of 0 K, and their Grüneisen parameters are for pressure from all sides. A single mode's is less sure than a group's, above all at a low frequency.", "Left out are defects, melting and other changes of phase, and any anharmonicity beyond the modes' shift with strain.", "A mean coefficient is over the directions, and at one temperature unless a range is named. The bulk moduli are Reuss's bound. Those at 0 and 300 K are the static lattice's at those temperatures' volumes, so they have only the softening that comes from swelling. The modes are grouped by frequency, and their Grüneisen parameters are weighted by heat capacity. Those, the thermal pressures and any compliances are at the volume of 0 K with zero-point motion, and the mean coefficient is the thermal pressure over three times the modulus there.", "Wavevectors q are in the reciprocal axes of the conventional cell.", "The values leave out spin–orbit coupling.", "The remaining notes are on the crystal's structure and ground state.", "The gap in r²SCAN+rVV10 is typically 20 to 30% too narrow, by our tests.", "With spin–orbit coupling a gap in r²SCAN+rVV10 is usually too narrow, so it needn't be nearer the real one than the gap without."], "values": {"mean_linear_expansion_at_300_K_1e-6_per_K": 5.5, "expansion_by_axis_at_300_K_1e-6_per_K": {"a": 5.5, "b": 5.5, "c": 5.6}, "thermal_pressure_by_axis_at_300_K_MPa_per_K": {"a": 0.72, "b": 0.72, "c": 0.73}, "compliances_at_0_K_per_TPa": {"S11 + S12": 24.7, "S13": -17.1, "S33": 41.8}, "mean_linear_expansion_by_temperature_1e-6_per_K": {"100 K": 1.0, "200 K": 4.5, "300 K": 5.5, "400 K": 6.0, "500 K": 6.2, "700 K": 6.4, "1000 K": 6.5, "1300 K": 6.5}, "mean_linear_expansion_from_300_to_1000_K_1e-6_per_K": 6.3, "fully_quasi_harmonic_expansion_at_300_K_1e-6_per_K": 5.7, "mean_gruneisen_parameter_at_300_K": 0.56, "mean_frequency_by_third_of_the_modes_cm-1": {"lowest": 64, "middle": 185, "highest": 276}, "gruneisen_parameter_by_third_of_the_modes": {"lowest": -0.9, "middle": 1.2, "highest": 1.5}, "part_of_mean_expansion_by_third_of_the_modes_1e-6_per_K": {"lowest": -3.1, "middle": 4.0, "highest": 4.7}, "thermal_pressure_at_300_K_MPa_per_K": 0.73, "zero_point_swelling_percent_of_volume": 0.47, "volume_at_300_K_Å3_per_atom": 29.68, "density_at_300_K_g_per_cm3": 3.57, "static_bulk_modulus_GPa": 44, "bulk_modulus_at_0_K_GPa": 44, "bulk_modulus_at_300_K_GPa": 43, "heat_capacity_at_constant_pressure_at_300_K_J_per_K_mol_atoms": 23.3, "specific_heat_at_300_K_J_per_g_K": 0.365, "calculated_wavevectors": [{"at": "q = (0, 0, 1/2)", "percent_of_zone": 6.2, "modes_as_cm-1_and_gruneisen_parameter": [[32, -0.5], [32, -0.5], [51, 1.0], [62, -1.6], [62, -1.6], [77, -0.9], [81, -1.2], [81, -1.2], [83, -0.9], [139, 1.0], [144, 1.1], [144, 1.1], [233, 1.68], [233, 1.68], [248, 1.77], [249, 1.81], [250, 1.75], [250, 1.75], [265, 1.92], [265, 1.92], [285, 1.0], [287, 1.03], [310, 1.13], [316, 1.16]]}, {"at": "q = (1/4, 0, 1/4)", "percent_of_zone": 12.5, "modes_as_cm-1_and_gruneisen_parameter": [[27, -0.9], [36, -0.3], [57, 0.3], [67, -0.7], [69, -1.0], [77, -0.9], [81, -0.9], [88, -0.7], [97, -0.5], [134, 1.0], [138, 1.1], [146, 1.0], [234, 1.62], [236, 1.68], [243, 1.5], [252, 1.73], [253, 1.76], [257, 1.92], [266, 1.93], [267, 1.8], [273, 1.11], [279, 1.19], [299, 1.22], [313, 1.1]]}, {"at": "q = (1/4, 0, 3/4)", "percent_of_zone": 12.5, "modes_as_cm-1_and_gruneisen_parameter": [[39, -1.1], [55, -0.6], [59, -1.1], [66, -0.9], [67, -1.0], [71, -1.1], [77, -0.9], [87, -0.7], [97, 0.6], [125, 0.9], [136, 1.1], [143, 1.1], [234, 1.62], [236, 1.61], [243, 1.71], [247, 1.77], [252, 1.74], [254, 1.78], [265, 1.95], [266, 1.93], [282, 1.07], [294, 1.03], [306, 1.16], [307, 1.19]]}, {"at": "q = (1/2, 0, 0)", "percent_of_zone": 12.5, "modes_as_cm-1_and_gruneisen_parameter": [[48, -1.3], [52, -1.4], [54, -1.0], [59, -1.0], [82, -0.3], [83, -0.5], [86, -0.5], [91, -0.5], [100, 0.9], [126, 0.9], [129, 0.9], [142, 1.1], [236, 1.49], [240, 1.67], [240, 1.56], [251, 1.61], [254, 1.77], [258, 1.83], [262, 1.26], [267, 1.95], [268, 1.83], [284, 1.2], [295, 1.28], [310, 1.06]]}, {"at": "q = (1/4, 1/4, 1/2)", "percent_of_zone": 12.5, "modes_as_cm-1_and_gruneisen_parameter": [[36, -1.4], [36, -1.4], [57, -1.6], [61, -1.3], [65, -1.3], [81, -0.5], [86, -0.5], [87, -0.5], [100, 0.8], [133, 1.0], [137, 1.0], [142, 0.9], [236, 1.59], [236, 1.58], [242, 1.59], [249, 1.68], [253, 1.73], [256, 1.82], [266, 1.94], [267, 1.91], [276, 1.09], [285, 1.13], [299, 1.24], [306, 1.18]]}, {"at": "q = (1/4, 1/4, 0)", "percent_of_zone": 6.2, "modes_as_cm-1_and_gruneisen_parameter": [[29, -1.4], [46, -0.2], [59, -1.4], [62, -1.1], [68, -0.8], [76, 0.1], [80, -0.3], [88, -0.2], [96, -0.7], [135, 1.0], [140, 0.9], [148, 0.9], [235, 1.6], [236, 1.58], [243, 1.52], [252, 1.71], [255, 1.75], [258, 1.89], [266, 1.65], [269, 1.92], [269, 1.33], [278, 1.2], [296, 1.28], [309, 1.12]]}, {"at": "q = (1/4, 1/4, 1)", "percent_of_zone": 6.2, "modes_as_cm-1_and_gruneisen_parameter": [[50, -1.4], [50, -1.4], [56, -0.6], [56, -0.6], [70, -1.0], [70, -1.0], [80, -0.9], [80, -0.9], [122, 0.8], [122, 0.8], [136, 1.1], [136, 1.1], [237, 1.57], [237, 1.57], [244, 1.69], [244, 1.69], [254, 1.75], [254, 1.75], [266, 1.95], [266, 1.95], [286, 1.06], [286, 1.06], [303, 1.23], [303, 1.23]]}, {"at": "q = (1/2, 1/4, 1/4)", "percent_of_zone": 25.0, "modes_as_cm-1_and_gruneisen_parameter": [[47, -1.5], [51, -1.2], [55, -1.2], [58, -0.8], [64, -0.5], [67, -0.9], [77, -0.6], [91, -0.5], [112, 0.8], [130, 0.8], [138, 0.9], [144, 0.9], [237, 1.51], [240, 1.55], [242, 1.59], [249, 1.57], [254, 1.72], [256, 1.78], [268, 1.88], [268, 1.94], [269, 1.27], [285, 1.18], [297, 1.27], [301, 1.19]]}, {"at": "q = (1/2, 1/2, 1/2)", "percent_of_zone": 6.2, "modes_as_cm-1_and_gruneisen_parameter": [[48, -1.6], [48, -1.6], [50, -1.5], [50, -1.5], [62, -0.6], [62, -0.6], [72, -0.7], [72, -0.7], [130, 0.7], [130, 0.7], [144, 0.9], [144, 0.9], [239, 1.51], [239, 1.51], [246, 1.55], [246, 1.55], [254, 1.71], [254, 1.71], [268, 1.94], [268, 1.94], [279, 1.18], [279, 1.18], [297, 1.3], [297, 1.3]]}]}, "structure": {"cell": {"a": 6.189, "c": 12.314}, "sites": [["Mg", "8d", 0.2773, 0.25, 0.125], ["Te", "4a", 0, 0, 0], ["Se", "4b", 0, 0, 0.5]], "relaxed_in": "r²SCAN+rVV10", "starting_structure": "a calculated one from the Alexandria database"}, "ground_state": {"method": "r²SCAN+rVV10", "program": "dft", "energy_above_hull_meV_per_atom": 22, "magnetic_order": "none"}, "notes_on_the_results": {"notes": ["As a check, a set that samples the zone more coarsely (6 special wavevectors, in supercells of up to 32 atoms) gives a mean coefficient of 5.6 × 10⁻⁶/K and a mean Grüneisen parameter of 0.56, both at 300 K. Along an axis the two sets' coefficients differ by up to 0.1 × 10⁻⁶/K. Both sets were chosen by the learned potentials PET-OMAD and PET-MAD, which give 5.0 and 5.9 × 10⁻⁶/K for the mean coefficient at 300 K, on structures that the potentials relaxed and DFT didn't.", "In the coarser set of wavevectors, the Grüneisen parameters of the groups of modes differ by up to 0.01, and their mean frequencies by up to 1%.", "Modes with a negative Grüneisen parameter, which stiffen as the crystal swells, take 3.2 × 10⁻⁶/K from the mean coefficient, which is 37% of what the rest adds. In the coarser set that share is 36%. They lie at 61 cm⁻¹ on average, with 53% of their kinetic energy on Te.", "In DFT the crystal has no imaginary mode at the wavevectors that were calculated for these numbers, near the volume that zero-point motion gives it. It is stable throughout the zone in the learned potentials PET-OMAD, PET-MAD and PET-OMat, on structures that the potentials relaxed and DFT didn't.", "A separate calculation of its harmonic spectrum, by frozen waves, found no imaginary mode at its own wavevectors.", "The remaining notes are on the crystal's structure and ground state.", "An estimate puts this formula's other structure higher. It rests on a stored DFT result in the DFT code's r²SCAN, shifted by a fit to the scale of the DFT code's r²SCAN+rVV10. Only the shift depends on a structure that a learned potential relaxed."]}, "run_times": {"this_property": ["The learned potential PET-OMAD, relaxation, and quasi-harmonic phonons in supercells (8-atom unit cell): 91 s on 4 vCPUs (Intel Xeon).", "The learned potential PET-MAD, relaxation, and quasi-harmonic phonons in supercells (8-atom unit cell): 2.5 min on 4 vCPUs (Intel Xeon).", "The learned potential PET-OMat, relaxation, and quasi-harmonic phonons in supercells (8-atom unit cell): 92 s on 4 vCPUs (AMD EPYC).", "r²SCAN+rVV10 single point, 12 runs (8 atoms, 5×5×5 k-mesh): 12 to 14 s each on 4 vCPUs, summing to 2.6 min.", "r²SCAN+rVV10 single point, 348 runs (32 atoms): from 13 s (18 k-points) to 55 s (24 k-points) on 16 vCPUs, summing to 2.3 h.", "Together these used 37 vCPU-hours."]}}